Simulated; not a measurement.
{"title": "Br₂ breaking its Br–Br bond, on bare 4H-SiC(11-20)", "sort": "an etchant's dissociation", "process": "chemical etching, by neutral molecules or atoms in a vacuum, with no ions, light or solvent", "equation": "the surface + Br₂(g) → Br (on 1 C and 1 Si) + Br (on 1 Si)", "notation": "A star marks an atom that is bound to the rest of the solid, a dot a dangling bond, and (g) one molecule or atom in the gas.", "surface": "bare 4H-SiC(11-20).", "molecules": ["Br₂, bromine"], "series": [{"series": "A molecule breaks one of its bonds on a bare surface (the surface: bare 4H-SiC(11-20))", "what_changes": "the etchant", "here": "Br₂"}, {"series": "A molecule breaks one of its bonds on a bare surface (the etchant: Br₂)", "what_changes": "the surface and its site", "here": "bare 4H-SiC(11-20)"}], "method": {"slab": "The slab was cut from the bulk crystal, with 7 atomic layers and a bare, relaxed back. The lowest 3 are held. The best arrangements from annealing with the learned potential PET-MAD-S were at most 0.01 eV lower in DFT. For this record DFT relaxed all but the 48 held atoms of the slab's 112 (Si₅₆C₅₆), in a periodic cell of 10.65 by 10.07 Å at 90° (1.07 nm²) that is 27.5 Å high.", "dft": "Plane-wave PAW DFT, with a cutoff of 510 eV (around which the plane waves fade out), a 2×2 mesh of k-points shifted from Γ by 0.5 and 0.5 of a step, Gaussian smearing of 0.01 eV and a dipole correction. Each gas is one molecule in a box, at the same cutoff. Structures were converged on r²SCAN+rVV10's own forces, to 0.03 eV/Å unless a doubt says otherwise, by our optimiser, in which a learned potential only chooses the next point. Each energy is then a single point with a search for lower electronic states, magnetic ones included. The values in HSE06-D3(BJ), rev-vdW-DF2 and RPBE are such single points on r²SCAN+rVV10's structures, and not those methods' own minima or saddles. RPBE has no dispersion term, so can put a state that dispersion binds, as it does a large adsorbed molecule, far too high.", "search": "Paths were searched with the potential PET-MAD (PET-MAD-S 1.6, learned from r²SCAN without spin), with D3(BJ) added. From 6 choices of reacting atoms it relaxed 99 poses with the bonds half made, tried to climb from 17 of them to saddles, and drove the bonds from 10 other starts, and found 11 paths, repeats included. The choices were of these sorts: with only Br drawn to Si; with Br drawn to Si and Br to C; with Br drawn to Si and Br to Si. 2 of the lowest paths were then tried in DFT. The record gives one that runs downhill from the gas if there is one, and otherwise the lowest, preferring those without side reactions. Each saddle has a negative curvature in DFT, and was followed down on both sides. A lower path, or another reaction altogether, may exist. Any barrier between the gas and the path's start wasn't searched for in DFT. Beside those counts, a second search from 39 new starts, with another learned potential, offered DFT no further path. The lowest product was sought from poses of the whole gas, and then by 646 relaxations in another learned potential, with the fragments set down at random sites or as in like cases' products. DFT relaxed 4 of the forms that those searches gave. The times that are listed leave out those searches' runs on the potentials.", "zero_point_terms": "They are harmonic, from the vibrations of 7 atoms at and around the reacting bonds, with all the others held.", "warnings": "The optimiser's points go through the program's interface for dynamics, which can warn of a trajectory's energy whenever the search jumps to an unrelated structure. A real change of electronic state at a given structure shows against its single point, and is then listed as a doubt."}, "known_errors": ["This sort of step hasn't been checked against measurements. Where 17 saddles from the same search were set against experiments, mostly for small molecules on silicon and metals, r²SCAN+rVV10's energy from the gas was off by 0.38 eV on average (70% of their mean size), and too low in 16.", "In a random 44 steps with a whole barrier, a harder search from another seed moved that by a mean 0.04 eV (3%), and lowered no highest saddle by over 0.05 eV, but in two it found only a barrier 0.3 or 0.5 eV (5 or 48%) higher. Of eight with a partial or stray path, it lowered one by 1.05 eV (75% of those barriers' mean). Of 11 with no barrier, it gave a saddle in one. ", "Energies are electronic ones, extrapolated to no smearing, with no zero-point, thermal or entropy terms and no spin–orbit coupling. They hold for this slab and coverage, and the slab's size wasn't varied for this case.", "The usual search tries only some starts, at nearby pairs of sites, so for a dissociation it can miss a much easier route, such as an attack from another side or by a farther atom."], "reacting_bonds": {"mechanism_searched": "One Br–Br bond parts. The halves were drawn towards open atoms of the surface, but are free to end anywhere, or to part further.", "site_and_mechanism": "with Br drawn to Si and Br to C", "bonds_to_break": ["Br113–Br114"], "pairs_that_the_search_drew_together": ["Si97–Br113", "C111–Br114"]}, "outcome": "One saddle was found on the path. The lowest product found is Br (on 1 C) + Br (on 1 Si).", "values": [{"quantity": "barrier", "definition": "The energy of the saddle less that of the path's start.", "eV": {"r²SCAN+rVV10": 0.0, "HSE06-D3(BJ)": -0.01, "rev-vdW-DF2": 0.0, "RPBE": 0.02}, "agreement": "The slab's 3 methods with dispersion span 0.01 eV.", "zero_point_term_to_add_eV": {"r²SCAN+rVV10": 0.0}}, {"quantity": "saddle's energy from the gas", "definition": "The energy of the saddle less that of the reactants apart. It's negative where the saddle lies below the gas's level.", "eV": {"r²SCAN+rVV10": -1.41, "HSE06-D3(BJ)": -1.41, "rev-vdW-DF2": -1.41, "RPBE": -0.68}, "agreement": "The slab's 3 methods with dispersion agree on the sign, and span 0.00 eV, or 0% of r²SCAN+rVV10's value. RPBE, without dispersion, has the same sign as r²SCAN+rVV10.", "zero_point_term_to_add_eV": {"r²SCAN+rVV10": 0.0}}, {"quantity": "reverse barrier", "definition": "The energy of the saddle less that of the path's end.", "eV": {"r²SCAN+rVV10": 0.76, "HSE06-D3(BJ)": 0.94, "rev-vdW-DF2": 0.57, "RPBE": 0.49}, "agreement": "The slab's 3 methods with dispersion span 0.37 eV, or 49% of r²SCAN+rVV10's value.", "zero_point_term_to_add_eV": {"r²SCAN+rVV10": -0.02}}, {"quantity": "adsorption energy", "definition": "The energy of the path's start less that of the reactants apart. It's negative where the gas binds, before any of its bonds parts. In that state it already has a chemical bond to the surface (Si97–Br114 at 2.62 Å). Only places near the reacting sites were searched.", "eV": {"r²SCAN+rVV10": -1.41, "HSE06-D3(BJ)": -1.4, "rev-vdW-DF2": -1.41, "RPBE": -0.7}, "agreement": "The slab's 3 methods with dispersion agree on the sign, and span 0.01 eV, or 1% of r²SCAN+rVV10's value. RPBE, without dispersion, has the same sign as r²SCAN+rVV10.", "zero_point_term_to_add_eV": {"r²SCAN+rVV10": 0.0}}, {"quantity": "reaction energy", "definition": "The energy of the path's end less that of the reactants apart. It's negative where the step releases energy. The product is the minimum in which this path ends, and may not be the lowest.", "eV": {"r²SCAN+rVV10": -2.17, "HSE06-D3(BJ)": -2.35, "rev-vdW-DF2": -1.98, "RPBE": -1.17}, "agreement": "The slab's 3 methods with dispersion agree on the sign, and span 0.37 eV, or 17% of r²SCAN+rVV10's value. RPBE, without dispersion, has the same sign as r²SCAN+rVV10.", "zero_point_term_to_add_eV": {"r²SCAN+rVV10": 0.02}}, {"quantity": "reaction energy to the lowest product found", "definition": "The energy of the same bond's splitting, to the lowest product of a separate search over sites and conformers, which a learned potential proposed and DFT relaxed. No path to that product was calculated. This case's series take this value. In it Br113 is bonded to Si97; Br114 is bonded to C105.", "eV": {"r²SCAN+rVV10": -3.9, "HSE06-D3(BJ)": -4.08, "rev-vdW-DF2": -3.66, "RPBE": -2.74}, "agreement": "The slab's 3 methods with dispersion agree on the sign, and span 0.42 eV, or 11% of r²SCAN+rVV10's value. RPBE, without dispersion, has the same sign as r²SCAN+rVV10."}], "rate_constants": {"about": "log₁₀ of rates in s⁻¹ over one saddle at one site, by harmonic transition-state theory. Each takes its method's energies, and r²SCAN+rVV10's quantum vibrations of the atoms that the zero-point terms cover, with those under 50 cm⁻¹ raised to that. The spread is that of the methods with dispersion. It isn't the whole error, since tunnelling, other paths, anharmonic motion and the other atoms' entropy are left out. None is given where a barrier is too low for the theory, or from a molecule that the method binds by under 3kT. They haven't been checked against measurements, and aren't rates of growth or etching.", "tables": [{"of": "Backwards from the path's end over the saddle.", "rates": [{"celsius": 25, "log10_per_second": {"r²SCAN+rVV10": -0.2, "HSE06-D3(BJ)": -3.3, "rev-vdW-DF2": 3.0, "RPBE": 4.4}, "spread_in_decades": 6.3}, {"celsius": 250, "log10_per_second": {"r²SCAN+rVV10": 5.3, "HSE06-D3(BJ)": 3.6, "rev-vdW-DF2": 7.1, "RPBE": 7.9}, "spread_in_decades": 3.5}, {"celsius": 600, "log10_per_second": {"r²SCAN+rVV10": 8.2, "HSE06-D3(BJ)": 7.2, "rev-vdW-DF2": 9.3, "RPBE": 9.8}, "spread_in_decades": 2.1}]}]}, "notes": ["In the potential, 9 of the 11 paths that were found reached the product with no saddle."], "states": {"about": "All of these are r²SCAN+rVV10's, unless a key names another method. An atom's number is its place in the cell, and a bonded neighbour is any atom within about 1.3 times the sum of the covalent radii, which at a saddle can be a mere contact. Energies count from the surface before the step, with any arriving gas far away. An imaginary wavenumber is from DFT's curvature along a direction that the optimiser's model gave, so its size is a lower limit. A slab's gap and edges are those of the whole thin slab at its k-points, surface states and underside included, so they aren't the material's own. Those points omit Γ, so they can overstate even the slab's gap, and serve only to compare states. Where a molecule has no bound empty level, its LUMO is a state of its box. The dipole is the whole cell's, and is positive where its positive end is on top.", "in_order": [{"state": "the surface before the step", "is": "a minimum", "bonded_neighbours_Å": {"Si97": "C105 1.76, C112 1.77, C95 1.85", "C111": "Si103 1.75, Si98 1.77, Si82 1.84"}, "bader_charges_e": {"Si97": 2.76, "C111": -2.74}, "gap_eV": {"r²SCAN+rVV10": 1.4, "HSE06-D3(BJ)": 1.97}, "band_edges_from_the_vacuum_eV": {"r²SCAN+rVV10": {"highest_filled": -5.71, "lowest_empty": -4.3}, "HSE06-D3(BJ)": {"highest_filled": -6.03, "lowest_empty": -4.05}}, "dipole_e_Å": 0.0}, {"state": "the arriving gas", "is": "a molecule of Br₂", "lengths_Å": {"Br113–Br114": 2.29}, "bonded_neighbours_Å": {"Br113": "Br114 2.29", "Br114": "Br113 2.29"}, "bader_charges_e": {"Br113": 0.0, "Br114": 0.0}, "homo_lumo_gap_eV": {"r²SCAN+rVV10": 2.65, "HSE06-D3(BJ)": 3.71}}, {"state": "the path's start", "is": "a minimum", "energy_eV": -1.41, "lengths_Å": {"Br113–Br114": 2.55, "Si97–Br113": 3.3, "C111–Br114": 2.34}, "bonded_neighbours_Å": {"Si97": "C105 1.78, C112 1.81, C95 1.90, Br114 2.62", "C111": "Si103 1.80, Si98 1.82, Si82 1.89, Br114 2.34", "Br113": "Br114 2.55", "Br114": "C111 2.34, Br113 2.55, Si97 2.62"}, "bader_charges_e": {"Si97": 2.78, "C111": -2.44, "Br113": -0.32, "Br114": -0.08, "sum over the atoms from the gas": -0.4}, "gap_eV": {"r²SCAN+rVV10": 1.24, "HSE06-D3(BJ)": 1.82}, "dipole_e_Å": -0.37, "other_bonds_since_the_reactants": "Si97–Br114 formed"}, {"state": "the saddle", "is": "a saddle", "energy_eV": -1.41, "lengths_Å": {"Br113–Br114": 2.58, "Si97–Br113": 3.17, "C111–Br114": 2.28}, "imaginary_wavenumber_per_cm": 39, "bonded_neighbours_Å": {"Si97": "C105 1.78, C112 1.81, C95 1.91, Br114 2.64", "C111": "Si103 1.80, Si98 1.82, Si82 1.89, Br114 2.28", "Br113": "Br114 2.58", "Br114": "C111 2.28, Br113 2.58, Si97 2.64"}, "bader_charges_e": {"Si97": 2.77, "C111": -2.41, "Br113": -0.35, "Br114": -0.07, "sum over the atoms from the gas": -0.42}, "gap_eV": {"r²SCAN+rVV10": 1.22, "HSE06-D3(BJ)": 1.8}, "dipole_e_Å": -0.39}, {"state": "the path's end", "is": "a minimum", "energy_eV": -2.17, "lengths_Å": {"Br113–Br114": 3.26, "Si97–Br113": 2.25, "C111–Br114": 2.02}, "bonded_neighbours_Å": {"Si97": "C105 1.81, C112 1.82, C95 1.97, Br113 2.25", "C111": "Si103 1.83, Si98 1.84, Si82 1.91, Br114 2.02", "Br113": "Si97 2.25", "Br114": "C111 2.02, Si98 2.67"}, "bader_charges_e": {"Si97": 2.87, "C111": -2.14, "Br113": -0.72, "Br114": -0.07, "sum over the atoms from the gas": -0.79}, "gap_eV": {"r²SCAN+rVV10": 1.07, "HSE06-D3(BJ)": 1.65}, "dipole_e_Å": -0.07, "other_bonds_since_the_reactants": "Si98–Br114 formed"}]}, "structures": {"about": "Positions in Å of the reacting groups and the atoms that hold them, with the vacuum along +z. The minima and saddles are r²SCAN+rVV10's. The slab is periodic in its plane, so two bonded atoms may be printed a cell apart.", "the path's start": "Si82 7.96 10.07 13.70; C95 6.22 10.69 13.73; Si97 5.27 9.97 15.20; Si98 10.49 9.93 15.07; Si103 9.06 12.53 14.99; C105 5.32 8.19 15.27; C111 8.87 10.75 15.20; C112 3.64 10.75 15.20; Br113 5.32 10.10 18.50; Br114 7.24 10.45 16.85", "the saddle": "Si82 7.96 10.06 13.69; C95 6.22 10.69 13.74; Si97 5.26 9.97 15.22; Si98 10.50 9.92 15.07; Si103 9.06 12.53 14.98; C105 5.32 8.18 15.27; C111 8.88 10.75 15.20; C112 3.63 10.75 15.19; Br113 5.30 10.07 18.39; Br114 7.31 10.44 16.82", "the path's end": "Si82 7.91 10.03 13.77; C95 6.18 10.68 13.81; Si97 5.18 9.98 15.35; Si98 10.62 9.93 15.00; Si103 9.10 12.57 14.97; C105 5.29 8.17 15.28; C111 8.99 10.75 15.18; C112 3.55 10.74 15.17; Br113 5.90 10.59 17.39; Br114 9.15 10.47 17.16"}, "run_times": ["search for the step's paths with the learned potential PET-MAD and D3(BJ) (114 atoms): 865 s on 16 vCPUs (AMD EPYC).", "starts for a second search with the learned potential PET-MAD and D3(BJ) (114 atoms): 309 s on 8 vCPUs (AMD EPYC).", "searches for saddles and their ends with a learned potential, and not DFT (114 atoms): 17 s on one shared H100.", "r²SCAN+rVV10 relaxation, with the learned potential PET-MAD choosing the steps, 9 runs (112 to 114 atoms): 44 to 793 s each on 16 vCPUs (AMD EPYC, AMD EPYC 9755, Intel Xeon 6975P-C).", "r²SCAN+rVV10 single point, with a search for lower electronic states, 12 runs (112 to 114 atoms): 67 to 1,971 s each on 16 vCPUs (AMD EPYC, AMD EPYC 9755, Intel Xeon, Intel Xeon 6975P-C, Intel Xeon Platinum 8259CL, Intel Xeon Platinum 8488C).", "r²SCAN+rVV10 relaxation of a molecule in the DFT code, with the learned potential PET-MAD choosing the steps (2 atoms): 9 s on 8 vCPUs (AMD EPYC).", "r²SCAN+rVV10 single point of a molecule in the DFT code, with a search for lower electronic states (2 atoms): 12 s on 8 vCPUs (AMD EPYC).", "r²SCAN+rVV10 search for saddles and their ends in the DFT code, with the learned potential PET-MAD choosing the steps (114 atoms): 1,726 s on 16 vCPUs (Intel Xeon).", "rev-vdW-DF2 single point, with a search for lower electronic states, 2 runs (112 to 114 atoms): 63 to 138 s each on 16 vCPUs (AMD EPYC 9755, Intel Xeon).", "RPBE single point, with a search for lower electronic states, 2 runs (112 to 114 atoms): 55 to 84 s each on 16 vCPUs (AMD EPYC, AMD EPYC 9755).", "HSE06-D3(BJ) single point, with a search for lower electronic states, 2 runs (112 to 114 atoms): 17 to 18 s each on one H100.", "ωB97M-V single point, with a search for lower electronic states (114 atoms): 51 s on one H100.", "rev-vdW-DF2 single point of a molecule in the DFT code, with a search for lower electronic states (2 atoms): 9 s on 8 vCPUs (AMD EPYC).", "RPBE single point of a molecule in the DFT code, with a search for lower electronic states (2 atoms): 5 s on 8 vCPUs (AMD EPYC).", "HSE06-D3(BJ) single point of a molecule in the DFT code, with a search for lower electronic states (2 atoms): 8 s on 8 vCPUs (AMD EPYC).", "rev-vdW-DF2 single points on 3 structures in the DFT code, with a search for lower electronic states (114 atoms): 585 s on 16 vCPUs (Intel Xeon).", "RPBE single points on 3 structures in the DFT code, with a search for lower electronic states (114 atoms): 438 s on 16 vCPUs (Intel Xeon).", "HSE06-D3(BJ) single points on 3 structures in the DFT code, with a search for lower electronic states (114 atoms): 47 s on one H100.", "r²SCAN+rVV10 force constants by finite differences in the DFT code, 4 runs (112 to 114 atoms): 251 to 780 s each on 16 vCPUs (AMD EPYC, Intel Xeon).", "r²SCAN+rVV10 force constants by finite differences in the DFT code (2 atoms): 21 s on 8 vCPUs (AMD EPYC)."]}